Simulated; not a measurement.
{"formula": "Ir2TiGe", "space_group": "I4/mmm", "property": "orbital make-up of the electronic states", "method": {"name": "r²SCAN, with Löwdin's projections of the states", "program": "our DFT code", "known_error": "In our tests on 61 crystals, our DFT code and VASP agreed within 0.05 eV on a centre and 1 point on a share nine times in ten, but another choice of orbitals often changes a share by 10 to 60% of itself, and typically moves a centre by 0.1 eV, or by 0.3 for an early metal's d and 0.7 for a metal's p."}, "notes": ["Our DFT code projects the states on free atoms' orbitals, made orthogonal by Löwdin's method, and our own script averages over energy, so counts and shares are approximate.", "A shell's centre is the mean energy of the middle 80% of its filled states, over all its element's atoms, and its marks are the means around their 10% and 90% points. Its count includes its share of the bonds, so a formally empty shell has one too.", "Energies are from the Fermi level, and states are counted down to −12 eV, or −17 for Ti 3d, Ge 4s and Ge 4p. A shell may have gaps between its marks, so its centre is a mean and needn't be a level. Weight in a distant band can pull a mark far out, and the centre too.", "Densities of states are of both spins, and are converged to about 5%, except beside narrow peaks and in dips. Those at the Fermi level are averaged over about 0.1 eV, so beside a steep edge they take in its tail.", "The rest of the states lies in shells that aren't named, such as most elements' outer s, or in no orbital, as between the atoms. Most metals' empty p shells aren't projected on, so their neighbours' counts and shares take in part of that weight.", "These states are calculated without spin–orbit coupling, which would split Ir 5d."], "structure": {"cell": {"a": 3.975, "c": 7.283}, "sites": [["Ir", "4d", 0, 0.5, 0.25], ["Ti", "2a", 0, 0, 0], ["Ge", "2b", 0, 0, 0.5]], "relaxed_in": "r²SCAN", "starting_structure": "a calculated one from the Alexandria database"}, "values": {"filled_shells": {"Ir 5d": {"electrons_per_atom": 8.0, "centre_eV": -3.73, "lower_mark_eV": -6.2, "upper_mark_eV": -1.6}, "Ti 3d": {"electrons_per_atom": 2.9, "centre_eV": -3.31, "lower_mark_eV": -6.5, "upper_mark_eV": -1.0}, "Ge 4s": {"electrons_per_atom": 1.4, "centre_eV": -10.58, "lower_mark_eV": -11.9, "upper_mark_eV": -4.1}, "Ge 4p": {"electrons_per_atom": 3.0, "centre_eV": -5.34, "lower_mark_eV": -7.6, "upper_mark_eV": -1.7}}, "states_at_the_fermi_level_per_eV_per_atom": 0.15, "mean_states_per_eV_per_atom_in_ranges_from_the_fermi_level": {"−1.5 to 0 eV": 0.35, "−0.3 to 0 eV": 0.16, "0 to 0.3 eV": 0.31, "0 to 1.5 eV": 0.92}, "shares_at_the_fermi_level_percent": {"Ti 3d": 38, "Ir 5d": 38, "Ge 4p": 13, "Ge 4s": 2, "the rest": 9}, "states_at_the_fermi_level_per_eV_per_atom_of_its_element": {"Ir 5d": 0.11, "Ti 3d": 0.23, "Ge 4s": 0.01, "Ge 4p": 0.077}}, "ground_state": {"method": "r²SCAN", "program": "our DFT code", "energy_above_hull_meV_per_atom": 50, "magnetic_order": "none"}, "notes_on_the_results": {"notes": ["Within 1.5 eV of the Fermi level the density of states, per eV and atom and averaged over about 0.1 eV, is highest (1.25) at +1.40 eV. Within 1.5 eV of the Fermi level it is lowest (0.14) at −0.05 eV."]}, "run_times": {"this_property": ["Our DFT code, r²SCAN single point with density of states (4 atoms, 10×10×10 k-mesh, 19×19×19 k-mesh for the density of states): 22 s on 4 vCPUs (AMD EPYC)."]}}